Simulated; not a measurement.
{"formula": "SrCo(PO4)2", "space_group": "P-1", "property": "magnetic ground state among collinear orders", "method": {"name": "r²SCAN+U (U = 2.3 eV on Co)", "program": "dft", "known_error": "On oxides and halides with a U in our tests, it told rightly whether a magnet has a net moment or is an antiferromagnet in 158 of 184, missed measured ordered moments by 0.3 μB on average, and gave an order to 10 of 11 that really have none. Its competing phases and elements may have used any of our builds. Put on one zero, their energies agreed within 0.13 meV per atom in nine of ten, but about one magnetic run in fifty ended in another state."}, "notes": ["The moments are spins alone, and a site's is that within a sphere whose radius is about 0.4 of its atom's shortest bond.", "A label such as O1 counts that element's sites, in the structure's order.", "In our tests on oxides, the gap in r²SCAN with a U missed measured ones by 0.5 eV on average, and was about as often too wide as too narrow."], "caution": "Some of these results are doubtful; see the notes after them.", "values": {"magnetic_order": "antiferromagnetic", "kind_of_order_is_decided_in_this_method": true, "net_moment_μB_per_formula_unit": 0.0, "site_moments_μB": {"Co": [2.54, -2.54], "O1": [0.03, -0.03], "O2": [0.06, -0.06], "O3": [0.09, -0.09], "O4": [0.05, -0.05], "O6": [0.1, -0.1], "O8": [0.15, -0.15]}, "list_of_orders": [{"order": "the ground state's order (spins opposed in all of the Co–Co pairs at 3.87 Å, all at 4.29 Å and all at 7.35 Å)", "energy_meV_per_magnetic_atom": -8.9}, {"order": "spins opposed in all of the Co–Co pairs at 3.87 Å, all at 4.29 Å and none at 7.35 Å", "energy_meV_per_magnetic_atom": -8.8}, {"order": "spins opposed in none of the Co–Co pairs at 3.87 Å, all at 4.29 Å and all at 7.35 Å", "energy_meV_per_magnetic_atom": -8.7}, {"order": "spins opposed in none of the Co–Co pairs at 3.87 Å, all at 4.29 Å and none at 7.35 Å", "energy_meV_per_magnetic_atom": -8.4}, {"order": "parallel spins", "energy_meV_per_magnetic_atom": 0}]}, "structure": {"cell": {"a": 5.95, "b": 6.933, "c": 8.757, "alpha": 109.56, "beta": 102.77, "gamma": 101.27}, "sites": [["Sr", "2i", 0.2341, 0.2192, 0.4391], ["Co", "2i", 0.1984, 0.821, 0.0413], ["P", "2i", 0.1047, 0.5872, 0.2746], ["P", "2i", 0.3489, 0.0332, 0.8031], ["O", "2i", 0.0682, 0.3984, 0.1009], ["O", "2i", 0.1078, 0.45, 0.663], ["O", "2i", 0.1386, 0.7968, 0.2388], ["O", "2i", 0.1518, 0.9406, 0.8721], ["O", "2i", 0.2228, 0.012, 0.6276], ["O", "2i", 0.3363, 0.5875, 0.3905], ["O", "2i", 0.4487, 0.083, 0.1948], ["O", "2i", 0.4876, 0.7396, 0.0674]], "relaxed_in": "r²SCAN+U (U = 2.3 eV on Co)", "starting_structure": "a calculated one from the Alexandria database"}, "ground_state": {"method": "r²SCAN+U", "program": "dft", "energy_above_hull_meV_per_atom": 161}, "notes_on_the_results": {"notes": ["By their coarse meshes of k-points, the list's energies can be several meV off.", "Spins are opposed in all of the Co–Co pairs at 3.87 Å and in all at 4.29 Å. The spins form alternating (0 1 −1) layers, 2.8 to 3.5 Å apart.", "This is the lowest state found from 17 collinear starts. The list's distances and energies, per Co, are from rougher runs with fewer k-points, on the structure relaxed from parallel spins. With the full k-points, and relaxed only where that promised a gain, this state lies 8.9 meV per Co below parallel spins. Relaxing this order promised next to no gain, so its structure is the one to which the parallel start relaxed. The list leaves out further states, from −8.2 up.", "The electrons with a U may settle in several states, and this is the lowest that a search found in this cell."]}}